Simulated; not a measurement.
{"formula": "La3Ga5SnO14", "space_group": "P321", "property": "point defect", "of": {"defect": "O vacancy", "site": ["O", "6g", 0.0828, 0.2266, 0.7585]}, "method": {"name": "DD-RSH-CAM supercell at one k-point, with the atoms held where r²SCAN left them after a search in PBEsol, and corrected for its size", "program": "VASP 6.6.1, with our DFT code for the band gap and the permittivities, and pydefect 0.10.1 for the correction", "known_error": "Seven anion vacancies' levels were 0.2 eV from measured ones on average."}, "notes": ["VASP then ran DD-RSH-CAM on three of the defect's structures and on the perfect cell, with the atoms held. Those are the states that were stable in r²SCAN or might become so, and the hybrid hasn't tested any other charge. The valence-band top is the perfect cell's highest level, moved by r²SCAN's step from its k-point to the true top, and the gap of 6.6 eV is DD-RSH-CAM's by our DFT code. These values leave out spin–orbit coupling, which hardly changes the ground state's gap. DD-RSH-CAM's share of exact exchange falls from 100% at short range to 26% at long range, which is the inverse of the crystal's electronic permittivity, and is half way between at 0.3 Å.", "In our tests on nine oxides of Zn, Cd or main-group metals, DD-RSH-CAM's gap was always wider than the measured one, by 0.7 eV on average. So this gap may be too wide, and levels may lie nearer one edge or both than is given.", "The remaining notes are on the crystal's structure and ground state.", "The gap in r²SCAN is typically 20 to 30% too narrow, by our tests."], "caution": "Some of these results are doubtful; see the notes after them.", "structure": {"cell": {"a": 8.281, "c": 5.167}, "sites": [["La", "3e", 0.4279, 0, 0], ["Ga", "2d", "1/3", "2/3", 0.4697], ["Ga", "3f", 0.7558, 0, 0.5], ["Sn", "1a", 0, 0, 0], ["O", "2d", "1/3", "2/3", 0.8191], ["O", "6g", 0.0828, 0.2266, 0.7585], ["O", "6g", 0.147, 0.6886, 0.3049]], "relaxed_in": "r²SCAN", "starting_structure": "a measured one from the Crystallography Open Database"}, "values": {"host_band_gap_eV": 6.63, "stable_charges": [2, 0], "further_charges_may_be_stable": true, "transition_levels": [{"charges": "+2/0", "above_valence_band_eV": 4.17, "below_conduction_band_eV": 2.46}]}, "ground_state": {"method": "r²SCAN", "program": "our DFT code", "energy_above_hull_meV_per_atom": 0, "magnetic_order": "none"}, "notes_on_the_results": {"notes": ["By its imaginary polar vibration the perfect crystal would distort at 0 K, and these numbers are for the undistorted form.", "Charges from +2 to 0 were calculated, in a supercell of 69 atoms whose images lie 9.8 Å apart. There, at one mean-value k-point, away from Γ, VASP relaxed nine defect structures with PBEsol, and then, with r²SCAN, the best at each charge that the defect held. A relaxation stops, often at its first step in the second functional, once it is predicted to gain under 4 meV more in the first or 8 meV in the second, and that gain is counted. One that runs out of steps may have up to 50 meV left. The size correction (after Kumagai and Oba) uses a static permittivity taken as 19 to 112 by axis. In our DFT code's perturbation theory with r²SCAN a polar vibration is imaginary, at 20i cm⁻¹, so the crystal has no static permittivity of its own, and that vibration is taken as real and very soft. Of three sites it is on the one that is lowest at a charge of +2, by 0.09 and 0.15 eV in PBEsol. Its other charges were started only there, and on another site its levels may differ.", "As the Fermi level rises through the gap, the defect's charge goes from +2 to 0. (+2/0) lies 4.17 eV above the valence-band top and 2.46 eV below the conduction-band bottom. It takes more than one electron at once (negative U), and there the charge +1 lies 0.37 eV higher. No negative state was found to be stable in the gap.", "Counting from the valence-band top, the study from r²SCAN's energies, in HSE06's gap of 5.2 eV, has (+2/0) at 3.01 eV. That puts (+2/0) 2.17 eV below HSE06's conduction-band bottom.", "At a charge of +2, its nearest Ga (at first 1.84 Å away) moves about 0.25 Å outwards, and its nearest Sn (at first 2.06 Å away) moves about 0.25 Å outwards. At a charge of 0, its nearest Ga (at first 1.84 Å away) moves about 0.15 Å inwards, and its nearest Sn (at first 2.06 Å away) moves about 0.2 Å inwards.", "No run was made at a negative charge, since the search stops where PBEsol shows no level of the defect's own for more electrons, so such a state isn't ruled out."]}, "run_times": {"this_property": ["Our DFT code, r²SCAN DFPT permittivity and Born charges with their ground state (23 atoms, 36 k-points, further k-points of its own for the field's response): 46 s on 4 vCPUs (AMD EPYC 9R45).", "Our DFT code, RPA@r²SCAN dielectric matrix at one q-point with its ground state (23 atoms, 2 k-points, 1,280 empty bands, 150 eV screening cutoff): 50 s on 16 vCPUs (Intel Xeon).", "Our DFT code, DD-RSH-CAM single point (23 atoms, 36 k-points): 2.9 min on 16 vCPUs (Intel Xeon).", "Our DFT code, DD-RSH-CAM's screened stand-in single point with band energies (23 atoms, 36 k-points, bands at 1 k-point): 2.0 min on 16 vCPUs (AMD EPYC).", "Our DFT code, r²SCAN single point (23 atoms, 36 k-points): 14 s on 4 vCPUs (AMD EPYC).", "Our DFT code, HSE06 single point with band energies (23 atoms, 36 k-points, bands at 1 k-point): 1.8 min on 16 vCPUs (AMD EPYC).", "Our DFT code, r²SCAN single point with band energies (23 atoms, 72 k-points, bands at 4 k-points): 20 s on 4 vCPUs (AMD EPYC).", "Our DFT code, r²SCAN DFPT Γ-point phonons, permittivity and Born charges with their ground state (23 atoms, 36 k-points, further k-points of its own for the field's response): 80 s on 16 vCPUs (AMD EPYC).", "pydefect, finite-size charge corrections, 10 runs: 2 to 3 s each on 4 vCPUs, summing to 24 s.", "Its runs, timed or not, include those on the perfect crystal, and the semilocal search for the defect's structures."]}}